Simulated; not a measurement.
{"formula": "YPd5Ga2", "space_group": "I4/mmm", "property": "surface energy and work function", "of": {"face": "(1 0 1)", "terminations": ["Pd, with Pd at 0.57 Å and Ga at 0.98 Å beneath it as cut", "Pd, with Ga at 0.41 Å, Pd at 0.85 Å and Y at 1.42 Å beneath it as cut"]}, "method": {"name": "r²SCAN on a slab", "program": "dft", "known_error": "In our r²SCAN tests, work functions were 0.2 eV too low on average and up to 0.7 (37 faces of 16 crystals), and five elements' mean surface energies within 21% of measurement; compounds' are untested."}, "notes": ["The surface stress is rough: in our test on one face of a metal, it went from 0.8 to 1.9 N/m with the mesh and the thickness.", "The cut breaks 25.1 Pd–Pd (2.92 to 2.97 Å), 12.5 Pd–Ga (2.57 to 2.64 Å), 12.5 Y–Pd (2.92 to 2.97 Å) and 6.3 Ga–Ga (2.92 Å) bonds per nm², for the two new faces together.", "The slab's two sides differ, so its energy and stress are their means, and any pair of numbers is in the order of the terminations.", "The slab is bare and stoichiometric. A learned potential (PET-OMat) chose its cut and starting positions, from which r²SCAN relaxed it, with its middle held. A reconstruction may have been missed, and no other thickness was tried."], "values": {"mean_surface_energy_J_per_m2": 1.47, "work_function_eV": [4.44, 4.29], "mean_tensile_surface_stress_averaged_over_directions_N_per_m": 1.7, "outer_atoms_move_out_from_slab_middle_A": [{"Pd": -0.18}, {"Pd": -0.15}]}, "structure": {"cell": {"a": 4.124, "c": 14.904}, "sites": [["Y", "2a", 0, 0, 0], ["Pd", "2b", 0, 0, 0.5], ["Pd", "8g", 0, 0.5, 0.1433], ["Ga", "4e", 0, 0, 0.2542]], "relaxed_in": "r²SCAN", "starting_structure": "a calculated one, made by putting other elements into a structure from the Materials Project or the Crystallography Open Database and relaxing it with the learned potential PET-OMat", "slab": {"atoms": 24, "thickness_A": 11.9, "surface_cell": {"a": 4.12, "b": 8.0, "gamma": 104.9}}}, "ground_state": {"method": "r²SCAN", "program": "dft", "energy_above_hull_meV_per_atom": 10, "magnetic_order": "none"}, "notes_on_the_results": {"notes": ["Another cut of this face gives 1.45 J/m²."]}, "run_times": {"this_property": ["The learned potential PET-OMat, first guess at the structure, which DFT may not use (8 atoms): 8 s on 4 vCPUs (AMD EPYC).", "The learned potential PET-OMat, screening and relaxations of candidate slabs, 3 runs (at most 112 atoms): from 31 s (1 face) to 3.1 min (14 faces) on 16 vCPUs (AMD EPYC), summing to 4.2 min.", "r²SCAN relaxation in a fixed cell, 4 runs (cell with vacuum): from 19 s (16 atoms, 81 k-points, 4 steps) to 4.3 min (48 atoms, 25 k-points, 4 steps) on 16 vCPUs, summing to 8.2 min.", "r²SCAN single point, 6 runs: from 10 s (16 atoms, 196 k-points, cell with vacuum) to 3.0 min (48 atoms, 49 k-points, cell with vacuum) on 16 vCPUs, summing to 12 min.", "r²SCAN single point, 2 runs (8 atoms): 2.1 min (1,764 k-points) and 2.5 min (1,666 k-points) on 4 vCPUs (Intel Xeon).", "Together these used 6.8 vCPU-hours.", "These runs were for 4 cuts of its faces together."]}}